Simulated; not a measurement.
{"formula": "ZnIn2TiO6", "space_group": "R3", "property": "dielectric response", "method": {"name": "r²SCAN perturbation theory, at 0 K", "program": "dft", "known_error": "In our tests against measurements, in r²SCAN, electronic permittivities under 5, in transition metals' compounds, were typically 10% off (4 crystals), and static ones from 20 to 40 were 16% off (20, mostly measured at room temperature)."}, "notes": ["The indices and the reflectance, at normal incidence, hold well below the gap and above the vibrations, and the polarisability is by Clausius and Mossotti's relation. A single permittivity is a mean over directions, and the single index and the reflectance follow from the mean electronic permittivity. The principal indices are listed lowest first, and the birefringence is their spread.", "Tensors have x along a and y in the plane of a and b, and a Born tensor is that of the atom at its site's listed position, with a row for each direction of the field. An element's sites are numbered in the structure's order.", "The listed frequencies are harmonic, at Γ and transverse, with each degenerate set given once. Stability away from Γ wasn't calculated.", "The static permittivity is for a cell that keeps its shape, so it leaves out any part from a piezoelectric strain.", "The remaining notes are on the crystal's structure and ground state.", "The gap in r²SCAN is typically 20 to 30% too narrow, by our tests."], "caution": "Some of these results are doubtful; see the notes after them.", "structure": {"cell": {"a": 5.313, "c": 14.198}, "sites": [["Zn", "3a", 0, 0, 0], ["In", "3a", 0, 0, 0.2727], ["In", "3a", 0, 0, 0.7727], ["Ti", "3a", 0, 0, 0.4857], ["O", "9b", 0, 0.3687, 0.2114], ["O", "9b", 0.0511, 0.6822, 0.0506]], "relaxed_in": "r²SCAN", "starting_structure": "a calculated one from the Alexandria database"}, "values": {"static_permittivity": 20.4, "electronic_permittivity": 4.83, "ionic_permittivity": 15.5, "refractive_index": 2.2, "principal_refractive_indices": [2.12, 2.235, 2.235], "birefringence": 0.115, "reflectance_below_the_gap": 0.14, "electronic_polarisability_Å3_per_formula_unit": 15.5, "static_permittivity_tensor": [[17.2, 0, 0], [0, 17.2, 0], [0, 0, 26.8]], "electronic_permittivity_tensor": [[5.0, 0, 0], [0, 5.0, 0], [0, 0, 4.5]], "born_charges_e": [{"site": "Zn", "mean": 2.51, "tensor": [[2.56, -0.19, 0], [0.19, 2.56, 0], [0, 0, 2.43]]}, {"site": "In1", "mean": 3.52, "tensor": [[3.37, 0.24, 0], [-0.24, 3.37, 0], [0, 0, 3.83]]}, {"site": "In2", "mean": 3.38, "tensor": [[3.69, 0.03, 0], [-0.03, 3.69, 0], [0, 0, 2.76]]}, {"site": "Ti", "mean": 5.08, "tensor": [[5.43, -0.18, 0], [0.18, 5.43, 0], [0, 0, 4.37]]}, {"site": "O1", "mean": -2.51, "tensor": [[-2.38, -0.71, 0.23], [-0.77, -2.98, 0.86], [0.25, 0.98, -2.16]]}, {"site": "O2", "mean": -2.32, "tensor": [[-2.72, -0.05, -0.35], [-0.06, -1.95, 0.34], [-0.31, 0.38, -2.3]]}], "infrared_active_frequencies_cm-1": [95, 155, 163, 195, 215, 217, 273, 327, 356, 390, 399, 434, 458, 514, 514, 588, 592, 680], "permittivity_that_each_adds": [3.47, 0.17, 0.87, 0.09, 2.43, 1.42, 0.71, 1.72, 0.7, 0.15, 0.6, 1.82, 0.15, 0.81, 0.31, 0.01, 0.06, 0.04], "other_optical_frequencies_cm-1": [], "highest_polar_longitudinal_frequency_cm-1": 713}, "ground_state": {"method": "r²SCAN", "program": "dft", "energy_above_hull_meV_per_atom": 49, "magnetic_order": "none"}, "notes_on_the_results": {"notes": ["The k-mesh may be coarse for the vibrations. It wasn't refined further, since a small error in their forces would change the static permittivity by under 4%.", "Of the 15.5 that the ions add to the mean permittivity, 3.47 comes from the vibration at 95 cm⁻¹ (kinetic energy 66% Zn, 17% In and 14% O), 2.43 from that at 215 cm⁻¹ (50% O and 46% In) and 1.82 from that at 434 cm⁻¹ (81% O and 16% Ti). The polar vibrations' mean frequency, weighted by what each adds and taken over inverse squares, is 167 cm⁻¹.", "The lowest optical vibration's kinetic energy is 66% Zn, 17% In and 14% O, and the highest one's 98% O.", "The remaining notes are on the crystal's structure and ground state.", "The crystal's relaxation moved far from the starting structure."]}, "run_times": {"this_property": ["r²SCAN DFPT Γ-point phonons, permittivity and Born charges with their ground state (10 atoms, 98 k-points, further k-points of its own for the field's response): 28 s on 16 vCPUs (Intel Xeon)."]}}